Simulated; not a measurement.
{"formula": "C12H18Cd3N12O2S4", "space_group": "P-1", "property": "band gap", "method": {"name": "HSE06, without phonons or spin–orbit coupling, but for the values that name the coupling", "program": "dft"}, "structure": {"cell": {"a": 6.778, "b": 9.329, "c": 9.623, "alpha": 88.89, "beta": 109.6, "gamma": 94.99}, "sites": [["Cd", "1a", 0, 0, 0], ["Cd", "2i", 0.494, 0.1872, 0.987], ["C", "2i", 0.044, 0.7661, 0.5896], ["C", "2i", 0.0563, 0.1523, 0.674], ["C", "2i", 0.1141, 0.5657, 0.8706], ["C", "2i", 0.181, 0.3448, 0.1476], ["C", "2i", 0.212, 0.5819, 0.2797], ["C", "2i", 0.2582, 0.9246, 0.4698], ["O", "2i", 0.3477, 0.9936, 0.0724], ["N", "2i", 0.0227, 0.2526, 0.0699], ["N", "2i", 0.0371, 0.93, 0.2476], ["N", "2i", 0.0803, 0.8446, 0.4682], ["N", "2i", 0.0967, 0.4604, 0.1872], ["N", "2i", 0.1626, 0.6895, 0.9409], ["N", "2i", 0.2365, 0.9775, 0.3395], ["H", "2i", 0.1543, 0.812, 0.6921], ["H", "2i", 0.1162, 0.2238, 0.4133], ["H", "2i", 0.158, 0.6819, 0.2263], ["H", "2i", 0.0683, 0.6526, 0.5824], ["H", "2i", 0.2237, 0.4941, 0.8571], ["H", "2i", 0.1906, 0.5742, 0.3872], ["H", "2i", 0.3777, 0.5773, 0.2952], ["H", "2i", 0.377, 1.0008, 0.1782], ["H", "2i", 0.3968, 0.9394, 0.567], ["S", "2i", 0.2941, 0.2529, 0.7242], ["S", "2i", 0.4469, 0.3356, 0.1971]], "relaxed_in": "r²SCAN+rVV10", "starting_structure": "a measured one from the Crystallography Open Database"}, "values": {"band_gap_eV": 4.66, "gap_type": "direct", "valence_top_at": "Γ", "conduction_bottom_at": "Γ", "least_direct_gap_eV": 4.66, "band_gap_with_spin_orbit_eV": 4.66}, "ground_state": {"method": "r²SCAN+rVV10", "program": "dft", "energy_above_hull_meV_per_atom": 223, "band_gap_eV": 3.81, "magnetic_order": "none"}, "notes_on_the_results": {"notes": ["Spin–orbit coupling doesn't change the gap in r²SCAN on this structure, and so is taken not to change HSE06's.", "The remaining notes are on the crystal's structure and ground state.", "Its volume ends 5% smaller than in the measured structure from which it began. The calculation leaves out thermal and zero-point expansion."], "on_the_method": {"known_error": "In our tests on crystals other than halides to which it gave 4 to 6 eV, HSE06 missed 14 measured band gaps by 0.4 eV on average, nearly always too narrow, and 28 edges of absorption by as much, either way."}}, "run_times": {"this_property": ["HSE06 single point with band energies (51 atoms, 12 k-points, bands at 6 k-points): 90 s on 16 vCPUs (AMD EPYC).", "r²SCAN single point, 2 runs (51 atoms): 17 s (24 k-points) and 31 s (80 k-points) on 16 vCPUs (AMD EPYC).", "r²SCAN single point with band energies, 2 runs (51 atoms, 24 k-points): 14 s (bands at 7 k-points) and 25 s (bands at 76 k-points) on 16 vCPUs (AMD EPYC).", "r²SCAN+SOC single point with band energies (51 atoms, 24 k-points, with a search for the band edges over many further k-points): 44 s on 16 vCPUs (AMD EPYC).", "Together these used 59 vCPU-minutes.", "Of these, the runs added for a study of the band edges with spin–orbit coupling (methods run: r²SCAN, r²SCAN+SOC) used 35 vCPU-minutes.", "A calculation may also rest on runs that weren't added for it."]}}